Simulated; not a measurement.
{"formula": "LaCu11Al", "space_group": "C2/m", "property": "orbital make-up of the electronic states", "method": {"name": "r²SCAN, with Löwdin's projections of the states", "program": "our DFT code", "known_error": "In our tests on 61 crystals, our DFT code and VASP agreed within 0.05 eV on a centre and 1 point on a share nine times in ten, but another choice of orbitals often changes a share by 10 to 60% of itself, and typically moves a centre by 0.1 eV, or by 0.3 for an early metal's d and 0.7 for a metal's p."}, "notes": ["Our DFT code projects the states on free atoms' orbitals, made orthogonal by Löwdin's method, and our own script averages over energy, so counts and shares are approximate.", "A shell's centre is the mean energy of the middle 80% of its filled states, over all its element's atoms, and its marks are the means around their 10% and 90% points. Its count includes its share of the bonds, so a formally empty shell has one too.", "Energies are from the Fermi level, and states are counted down to −12 eV, or −17 for La 5d and Al 3p. A shell may have gaps between its marks, so its centre is a mean and needn't be a level. Weight in a distant band can pull a mark far out, and the centre too.", "Densities of states are of both spins, and are converged to about 5%, except beside narrow peaks and in dips. Those at the Fermi level are averaged over about 0.1 eV, so beside a steep edge they take in its tail.", "The d shell of La is wide enough to take in part of the neighbours' states, so its weight in the filled states and at the Fermi level can be too high.", "The f shell of La is empty in the free atom, so its count is mixed in from other states, and its weight in the filled states and at the Fermi level depends much on the projection."], "caution": "Some of these results are doubtful; see the notes after them.", "values": {"filled_shells": {"La 5d": {"electrons_per_atom": 2.5, "centre_eV": -2.96, "lower_mark_eV": -6.0, "upper_mark_eV": -0.4}, "La 4f": {"electrons_per_atom": 0.2, "centre_eV": -2.33, "lower_mark_eV": -4.6, "upper_mark_eV": -0.3}, "Cu 3d": {"electrons_per_atom": 9.8, "centre_eV": -3.19, "lower_mark_eV": -4.5, "upper_mark_eV": -2.1}, "Al 3p": {"electrons_per_atom": 2.9, "centre_eV": -3.59, "lower_mark_eV": -6.7, "upper_mark_eV": -0.5}}, "states_at_the_fermi_level_per_eV_per_atom": 0.33, "mean_states_per_eV_per_atom_in_ranges_from_the_fermi_level": {"−1.5 to 0 eV": 0.37, "−0.3 to 0 eV": 0.33, "0 to 0.3 eV": 0.35, "0 to 1.5 eV": 0.4}, "shares_at_the_fermi_level_percent": {"Cu 3d": 24, "La 5d": 18, "Al 3p": 12, "La 4f": 2, "the rest": 45}, "states_at_the_fermi_level_per_eV_per_atom_of_its_element": {"La 5d": 0.78, "La 4f": 0.067, "Cu 3d": 0.094, "Al 3p": 0.52}}, "structure": {"cell": {"a": 4.828, "b": 11.835, "c": 6.636, "beta": 110.93}, "sites": [["La", "2a", 0, 0, 0], ["Cu", "2c", 0, 0, 0.5], ["Cu", "4e", 0.25, 0.25, 0], ["Cu", "8j", 0.1146, 0.383, 0.2324], ["Cu", "8j", 0.1715, 0.1799, 0.3549], ["Al", "2d", 0, 0.5, 0.5]], "relaxed_in": "r²SCAN", "starting_structure": "a calculated one from the Alexandria database"}, "ground_state": {"method": "r²SCAN", "program": "our DFT code", "energy_above_hull_meV_per_atom": 40, "magnetic_order": "none"}, "notes_on_the_results": {"notes": ["Within 1.5 eV of the Fermi level the density of states, per eV and atom and averaged over about 0.1 eV, is highest (0.49) at +0.50 eV. Within 1.5 eV of the Fermi level it is lowest (0.30) at the upper end of that range.", "The rest of the states lies in shells that aren't named, such as most elements' outer s, or in no orbital, as between the atoms. At the Fermi level it is so large that the named shells are a poor description. Most metals' empty p shells aren't projected on, so their neighbours' counts and shares take in part of that weight."]}, "run_times": {"this_property": ["Our DFT code, r²SCAN single point with density of states (13 atoms, 486 k-points, 2,816-point k-mesh for the density of states): 1.7 min on 16 vCPUs (AMD EPYC)."]}}